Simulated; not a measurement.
{"formula": "Ba2Au3AlSn4", "space_group": "P-4m2", "property": "Mössbauer parameters", "of": {"nucleus": "119Sn"}, "method": {"name": "r²SCAN", "program": "dft", "known_error": "In our tests its isomer shifts missed 27 measured ones by 0.12 mm/s on average, and its splittings were typically a quarter off, and too large for tin(II)."}, "notes": ["The parameters are for atoms at rest. Velocities are for the γ ray of 23.87 keV. The splitting has the sign of eQVzz, for the excited level's tabulated quadrupole moment Q of −132 mb (Stone, IAEA, INDC(NDS)-0833, 2021). A site's number counts its element's sites in the structure's order.", "The isomer shift is against CaSnO₃ or SnO₂, from the density at the nucleus by a straight line that is fitted to the measured shifts of 27 sites. How well it ranks similar crystals hasn't been tested.", "Spin–orbit coupling is left out, which can move the gradients at and beside Au and Sn. In our tests it moved some heavy elements' by next to nothing, and Bi's in Bi₂Se₃ by over half."], "structure": {"cell": {"a": 4.743, "c": 11.652}, "sites": [["Ba", "2g", 0, 0.5, 0.2474], ["Au", "1a", 0, 0, 0], ["Au", "2g", 0, 0.5, 0.6328], ["Al", "1b", 0.5, 0.5, 0], ["Sn", "1c", 0.5, 0.5, 0.5], ["Sn", "1d", 0, 0, 0.5], ["Sn", "2g", 0, 0.5, 0.8688]], "relaxed_in": "r²SCAN", "starting_structure": "a calculated one from the Alexandria database"}, "values": {"sites": {"Sn1": {"isomer_shift_mm_per_s": 2.21, "quadrupole_splitting_mm_per_s": 1.23, "Vzz_1e21_V_per_m2": -14.8, "asymmetry": 0, "Vzz_axis": "along c"}, "Sn2": {"isomer_shift_mm_per_s": 2.21, "quadrupole_splitting_mm_per_s": 1.2, "Vzz_1e21_V_per_m2": -14.4, "asymmetry": 0, "Vzz_axis": "along c"}, "Sn3": {"isomer_shift_mm_per_s": 1.87, "quadrupole_splitting_mm_per_s": -0.1, "Vzz_1e21_V_per_m2": 1.21, "asymmetry": 0.34, "Vzz_axis": "at right angles to c"}}, "mean_isomer_shift_mm_per_s": 2.04}, "ground_state": {"method": "r²SCAN", "program": "dft", "energy_above_hull_meV_per_atom": 42, "magnetic_order": "none"}, "notes_on_the_results": {"notes": ["At Sn3, a coarser mesh of k-points changes the quadrupole splitting by 0.02 mm/s.", "By Löwdin's projections, Sn1's valence shell holds 1.54 s and 2.77 p electrons, of which the p orbital along the axis of Vzz holds 1.07 electrons, and the two across it 0.85 each on average; Sn2's valence shell holds 1.54 s and 2.75 p electrons, of which the p orbital along the axis of Vzz holds 1.06 electrons, and the two across it 0.85 each on average; Sn3's valence shell holds 1.36 s and 2.98 p electrons, of which the p orbital along the axis of Vzz holds 1.04 electrons, and the two across it 0.97 each on average. These counts move charge from anions to cations, so they compare only between sites with like neighbours, and to about 0.03 electron. In our tests such counts followed large changes of a gradient, but not always those of about 10%. In a few test crystals an s electron was worth about +3.6 mm/s of shift, and a p electron −0.4."]}, "run_times": {"this_property": ["r²SCAN single point with electric field gradients, 2 runs (10 atoms): 18 s (726 k-points) and 22 s (1,440 k-points) on 16 vCPUs (AMD EPYC).", "r²SCAN single point (10 atoms, 384 k-points): 26 s on 4 vCPUs (AMD EPYC).", "Together these used 12 vCPU-minutes."]}}